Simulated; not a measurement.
{"formula": "CuAlGeS4", "space_group": "I-4", "property": "Seebeck coefficient against doping and temperature", "of": {"carriers": "electrons"}, "method": {"name": "Boltzmann equation at a constant relaxation time, on HSE06's bands with spin–orbit coupling, as our own script fitted them to its levels and r²SCAN's", "program": "The DFT code and BoltzTraP2 26.3.1", "known_error": "In our only tests with gaps over 1 eV in r²SCAN, on three oxides and TiCoSb, whose gaps reach 2.2 eV, it fell short of all 14 measured coefficients, typically by a third."}, "notes": ["BoltzTraP2 interpolated the bands from 326 k-points that symmetry leaves distinct, and misses further points near the edges by about 2 meV.", "Each mass is that of one parabolic band with as many electrons and the same conductivity or Seebeck coefficient.", "The values without an axis are for grains of all orientations side by side.", "While one sign of carrier conducts, the coefficient depends on how the relaxation time changes with energy, and not on its length. The second set of values has scattering in proportion to the density of states, which in doped crystals missed measurements by more, nearly always falling short, and sometimes had the wrong sign.", "Doping only moves the Fermi level in the static crystal's bands, which is crude at 10²¹ per cm³. Phonon drag and polarons are left out, and whether the crystal can be so doped or so heated isn't calculated.", "The remaining notes are on the crystal's structure and ground state.", "r²SCAN puts Cu's and Ag's filled d levels too high, so such a compound's gap is typically 0.6 to 1.1 eV too narrow, and can close."], "values": {"net_doping_per_cm3": [1e+18, 1e+19, 1e+20, 1e+21], "seebeck_coefficient_microvolt_per_K": {"300 K": [-471, -277, -120, -57], "600 K": [-600, -404, -226, -106], "900 K": [-686, -488, -299, -143]}, "seebeck_coefficient_with_scattering_by_density_of_states_microvolt_per_K": {"300 K": [-409, -218, -59, 3], "600 K": [-504, -307, -124, -11], "900 K": [-572, -375, -184, -40]}, "seebeck_coefficient_by_axis_microvolt_per_K": {"a": {"300 K": [-473, -280, -125, -66], "600 K": [-614, -418, -241, -120], "900 K": [-703, -506, -316, -156]}, "c": {"300 K": [-466, -272, -111, -32], "600 K": [-576, -380, -198, -67], "900 K": [-646, -449, -258, -98]}}, "conductivity_over_relaxation_time_1e18_per_ohm_m_s": {"300 K": [0.033, 0.33, 3.1, 24], "600 K": [0.029, 0.29, 2.7, 21], "900 K": [0.024, 0.24, 2.3, 18]}, "conductivity_over_relaxation_time_by_axis_1e18_per_ohm_m_s": {"a": {"300 K": [0.03, 0.3, 2.9, 26], "600 K": [0.028, 0.28, 2.7, 24], "900 K": [0.025, 0.25, 2.4, 21]}, "c": {"300 K": [0.039, 0.38, 3.5, 19], "600 K": [0.031, 0.31, 2.8, 16], "900 K": [0.022, 0.22, 2.0, 13]}}, "fermi_level_above_the_conduction_band_bottom_eV": {"300 K": [-0.08, -0.01, 0.08, 0.26], "600 K": [-0.22, -0.1, 0.04, 0.23], "900 K": [-0.4, -0.22, -0.03, 0.2]}, "conductivity_mass_in_electron_masses": {"300 K": [0.86, 0.86, 0.92, 1.2], "600 K": [0.98, 0.98, 1.0, 1.3], "900 K": [1.2, 1.2, 1.2, 1.6]}, "seebeck_mass_in_electron_masses": {"300 K": [0.84, 0.85, 0.97, 1.9], "600 K": [1.1, 1.2, 1.3, 1.9], "900 K": [1.5, 1.5, 1.6, 1.9]}, "highest_power_factor_over_relaxation_time_1e10_W_per_m_K2_s": {"300 K": 8.0, "600 K": 24, "900 K": 37}, "doping_at_that_power_factor_per_cm3": {"300 K": 7e+20, "600 K": 9e+20, "900 K": 9e+20}, "seebeck_coefficient_at_that_power_factor_microvolt_per_K": {"300 K": -68, "600 K": -113, "900 K": -147}, "with_a_coefficient_of_at_least_100_microvolt_per_K": {"highest_power_factor_over_relaxation_time_1e10_W_per_m_K2_s": {"300 K": 5.3}, "doping_at_that_power_factor_per_cm3": {"300 K": 2e+20}, "seebeck_coefficient_at_that_power_factor_microvolt_per_K": {"300 K": -100}}, "gap_of_these_bands_eV": 2.97}, "structure": {"cell": {"a": 5.338, "c": 10.031}, "sites": [["Cu", "2a", 0, 0, 0], ["Al", "2b", 0, 0, 0.5], ["Ge", "2c", 0, 0.5, 0.25], ["S", "8g", 0.2452, 0.2498, 0.3719]], "relaxed_in": "r²SCAN", "starting_structure": "a calculated one, made by putting other elements into a structure from the Materials Project or the Crystallography Open Database and relaxing it with the learned potential PET-OMat"}, "ground_state": {"method": "r²SCAN", "program": "dft", "energy_above_hull_meV_per_atom": 0, "magnetic_order": "none"}, "notes_on_the_results": {"notes": ["The bands are r²SCAN's, corrected by a fit to HSE06's own levels at 56 k-points. Near the edges the fit misses a point that is left out of it by about 7 meV, on average.", "The bands have a gap of 2.97 eV, against a gap of 2.05 eV in r²SCAN with spin–orbit coupling.", "Within 0.3 eV of their bottom, the conduction bands have minima at the zone-boundary point k = (0, 0, 1) (one valley), at the zone-boundary point k = (0.5, 0.5, 0) (2 valleys, 0.14 eV higher) and at Γ (one valley, 0.20 eV higher). Here k is in the reciprocal axes of the conventional cell. Valleys with a barrier of under 15 meV between them count as one.", "The highest power factor is sought among the dopings of 10¹⁷ to 10²¹ per cm³ that give the coefficient the carriers' own sign, and leave the Fermi level within 0.5 eV of the gap. At 300 K its coefficient is under 100 μV/K in size, so the carriers' own conduction of heat would leave a poor thermoelectric."]}, "run_times": {"this_property": ["r²SCAN+SOC single point with band energies, 4 runs (7 atoms, 75 k-points): from 9 s (bands at 39 k-points) to 24 s (bands at 198 k-points) on 16 vCPUs (AMD EPYC), summing to 58 s.", "r²SCAN+SOC single point with band energies, 2 runs (7 atoms, 75 k-points): 11 s (bands at 8 k-points) and 18 s (bands at 16 k-points) on 4 vCPUs (AMD EPYC).", "Gaussian-process model of a hybrid's correction to the bands, 3 runs: 2 to 4 s each on 4 vCPUs (AMD EPYC), summing to 8 s.", "HSE06+SOC single point with band energies, 2 runs (7 atoms, 32 k-points, light settings): 55 s (bands at 20 k-points) and 75 s (bands at 28 k-points) on 16 vCPUs (AMD EPYC).", "BoltzTraP2, band interpolation and Boltzmann transport (7 atoms, 16 bands, 326 irreducible k-points): 8 s on 4 vCPUs (AMD EPYC).", "BoltzTraP2, band interpolation and search for valleys (7 atoms, 16 bands, 326 irreducible k-points): 4 s on 4 vCPUs (AMD EPYC).", "Together these used 53 vCPU-minutes."]}}